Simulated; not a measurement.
{"subject": "A step of wet etching: the Ti–N bond of Ti(NH₂)₃–NHTi(NH₂)₃, attacked in water by HF₂⁻, with 3 further water molecules", "context": "The cluster is a free molecule that stands for one site of a nitrogen-rich nitride of Ti, with no lattice to hold it. A metal starts with at most four neighbours here, fewer than it has in many solids, and so may react far more easily than its film. Its levels include its uptake of water, which is taken to be fast, so they aren't like for like with a nonmetal's. It can take up only the case's own few waters, which it shares with any second metal, so it may still have too few. The etchant is met in buffered and dilute HF. Clusters and etchants are crossed systematically, so this needn't be a workable etch, and one step's rate isn't a film's etch rate.", "cluster_smiles": "[NH2][Ti]([NH2])([NH2])[NH:2][Ti:1]([NH2])([NH2])[NH2]", "etchant_smiles": "[F-:3].F", "numbered_atoms": "1 is the centre, 2 leaves it, and 3 or an atom like it attacks. Protons on N, O, S and halogens are free to move, so the names are of the starting forms.", "total_charge": -1, "method": {"search": "A learned potential (OrbMol-v2), with a correction for the solvent that we fitted to DFT, searched at random for the complexes, intermediates and saddles, with protons passing directly or by way of the other molecules. It kept only paths on which the named etchant breaks the named bond, though a water may bind the centre too, and which leave the cluster's other bonds whole. So an attack by another of the molecules, on another bond or on a capping group may be faster. It also left out structures with a further bridge to a metal, which can be much lower. Most of that search ran on a quicker network that we taught to copy the potential, which then refined the lowest. A second search tried more of the waters on each metal, and other ways of sharing them and their protons, at the minima and saddles of the likelier paths, and a third did so again at those that then seemed to decide the barrier. DFT converged those that seemed clearly lower, and ωB97M-V chose among them. B3LYP-D4 binds each of a metal's ligands about 10 kJ/mol more weakly than ωB97M-V. That, and its liking for H₃O⁺, were then allowed for in choosing those forms, the paths and the side wells. All structures are closed shells, so no path by way of radicals, or of the solid's own electrons and holes, was searched.", "structures_and_vibrations": "B3LYP-D4 in PySCF, in a C-PCM continuum of water with SMD's radii (but at least 2 Å for metals), then converged the lowest candidates, followed each saddle downhill to both its ends by relaxations in short steps, and gave the vibrations, by differences of its forces. Its basis is def2-SVP on H to F, and def2-TZVP on heavier atoms without the main groups' f functions, with diffuse functions on N, chalcogens and halogens. Every structure, vibration and energy here is from DFT or beyond. ", "energies": "Final energies are single points by PySCF, in the def2-TZVPD basis with density fitting, in SMD's continuum of water at 25 °C, with SMD18's radii for Br and I and at least 2 Å for each metal. Elements past Kr have def2's scalar-relativistic core potentials, and there is no other relativity, no spin–orbit coupling and no counterpoise correction. The second continuum is C-PCM, with 1.2 times the van der Waals radii (1.32 Å for H, and at least 2.4 Å for metals) and no surface tensions. The values in a vacuum are on the same structures. There most ions with two or more negative charges don't bind their last electrons, which only the basis holds in. CCSD(T) is a composite estimate of its basis limit in a vacuum, with ωB97M-V's solvation energy added: Hartree–Fock in quadruple zeta, MP2's correlation extrapolated from triple and quadruple zeta (both by PySCF), and Psi4's DLPNO-CCSD(T) less its local MP2 in triple zeta, with its normal cut-offs, but for a tight one on pairs and looser ones on triples. The bases are jun-cc-pV(n+d)Z for H, B to F and Al to Cl, cc-pwCVnZ for the d block, and aug-cc-pwCVnZ less its highest diffuse shell for the heavier p block, with core potentials from Cu on. The d block's outer cores and the heavier p block's d shells are correlated, and other cores are frozen. On 14 small reactions of ours, the local approximation was 0.014 eV (0.6% of their mean size) from canonical CCSD(T) on average, and at most 0.04 eV (3%), and bound every complex a little too weakly.", "charges_and_bond_orders": "Charges, Wiberg's bond orders (both in intrinsic atomic orbitals) and frontier levels are ωB97M-V's in SMD. Atoms are numbered by their lines in that point's own structure, and angles are in degrees.", "free_energies": "A free energy adds to each method's energy the zero-point and thermal terms of a rigid rotor and harmonic oscillator, with Grimme's free-rotor entropy for soft modes, at 1 mol/L. Each state is the lowest arrangement that was found for it, with no symmetry number or entropy of conformers, so values are for one bond. Changes of conformer and of hydrogen bonds, the moves of protons away from an intermediate's centre or within the reactants' and products' complexes, and a metal's uptake of water are all taken to be fast.", "barriers_and_rates": "The barrier is the largest rise in free energy along the path, from the separate reactants, their complex, or any intermediate that is reached before that rise's top. B3LYP-D4, with estimated thermal terms, judges which minima off the path are so reached. But where such a minimum seemed deep enough to raise the barrier, and its way in lay within about 30 kJ/mol of that top, ωB97M-V at 25 °C settles it for all methods. Every method's barrier is along the path that is lowest by ωB97M-V, which needn't be its own lowest. Rates are Eyring's, with no tunnelling or recrossing. The continuum is that of pure water at 25 °C at every temperature, which is a rough stand-in for a hot or concentrated bath, and its own entropy is counted in the energy. Bringing molecules together costs a gas's entropy here, so a barrier from the separate reactants probably grows too fast with temperature, by roughly 15 kJ/mol in 100 K, and these rates give no reliable activation energy."}, "known_errors": "These calculations missed their check against measurements, in every method. On 31 measured rates of molecules in water, ωB97M-V's barriers are 13 kJ/mol (17%) off on average, which is over a hundredfold in rate. It orders 49 of 53 clearly different pairs of molecules' rates rightly, but its differences are about as far off as the measured ones are large. Against 19 etch rates of Si, Ge and their compounds, each taken as one site's barrier, it's 27 kJ/mol (30%) off, and orders only 16 of 21 clear pairs rightly, so it doesn't predict selectivities. Its 22 activation energies are 30 kJ/mol (51%) too low on average. No molecule tested an oxidation, fluoride's attack on Si, or any bond of Si or Ge but Si–O, and nothing tested HfO₂, ZrO₂, a low-k film or any III–V compound but AlN. For metals, ωB97M-V's barriers are 15 kJ/mol (29%) too low on average for eight exchanges on dissolved Al and Ga. Against nine etch rates of metals' oxides they are 44 (54%) too low, and order only 8 of 14 clear pairs rightly. In our own tests, three new searches in place of the one, with an earlier and less thorough way of following them up, moved 102 barriers by 4 kJ/mol (6%) on average, 13 of them by over 10, and by at most 26. Converging and vibrating the structures again in a triple-zeta basis on every atom moved 21 smaller cases' barriers by 1.2 kJ/mol (1.4%) on average, and by at most 4. The forces leave out the grid's response. Adding it, on a finer grid, moved 34 structures' free energies by 0.3 kJ/mol on average (0.4% of a typical barrier), and by at most 3.", "separate_reactants": {"about": "The zero of every level is the cluster alone at 1 mol/L, and the etchant together with its waters at 1 mol/L, each in the continuum. The cluster's form has N(Ti)(Ti) and NH₃(Ti) in place of the named form's NH(Ti)(Ti) and NH₂(Ti), since none was found that is clearly lower by ωB97M-V. Its metal has taken up no more water there, so the other levels include any that it then binds. The etchant's waters are arranged as in a further search, for forms with fewer hydrogen bonds, whose softer vibrations lower the free energy. ", "cluster": {"centre": "Ti6", "centre's_charge": 1.23, "centre's_neighbours": [{"atoms": "Ti6–N5", "group": "N(Ti), which leaves", "length_ang": 1.759, "bond_order": 1.61, "charge": -0.86, "hydrogen_bonds_accepted": 0}, {"atoms": "Ti6–N7", "group": "NH₂", "length_ang": 1.918, "bond_order": 0.99, "charge": -0.95, "hydrogen_bonds_accepted": 0, "angle_from_the_leaving_atom": 112}, {"atoms": "Ti6–N8", "group": "NH₃", "length_ang": 2.16, "bond_order": 0.41, "charge": -0.79, "hydrogen_bonds_accepted": 0, "angle_from_the_leaving_atom": 105}, {"atoms": "Ti6–N9", "group": "NH₂", "length_ang": 1.919, "bond_order": 0.99, "charge": -0.95, "hydrogen_bonds_accepted": 0, "angle_from_the_leaving_atom": 112}], "highest_filled_eV": -8.664, "lowest_empty_eV": 0.564, "imaginary_modes_counted_as_real_per_cm": ["62i"]}, "etchant_with_its_waters": {"molecules": "HF₂⁻ + 3 H₂O", "highest_filled_eV": -11.33, "imaginary_modes_counted_as_real_per_cm": ["52i"]}}, "mechanism": "binding first: the metal takes a new group, beside its waters or in place of one, and the bond breaks afterwards", "lowest_path_found": [{"point": "the reactants' complex", "molecules": "Ti₂H₂₀N₇O₃⁺ + 2 F⁻", "free_energy_at_25_C_kJ_per_mol": {"ωB97M-V": -333.7, "PBE0-D3(BJ)": -314.6, "r²SCAN-D4": -333.6, "LC-ωPBE-D3(BJ)": -363.1, "ωB97M-V in C-PCM": -316.2}, "energy_without_thermal_terms_by_ωB97M-V_kJ_per_mol": -473.5, "centre": "Ti6", "centre's_charge": 1.29, "centre's_neighbours": [{"atoms": "Ti6–N5", "group": "NH₂(Ti), which leaves", "length_ang": 2.179, "bond_order": 0.43, "charge": -0.95, "hydrogen_bonds_accepted": 0}, {"atoms": "Ti6–N7", "group": "NH₃", "length_ang": 2.249, "bond_order": 0.35, "charge": -0.79, "hydrogen_bonds_accepted": 0, "angle_from_the_leaving_atom": 79}, {"atoms": "Ti6–N8", "group": "NH₃", "length_ang": 2.196, "bond_order": 0.4, "charge": -0.81, "hydrogen_bonds_accepted": 0, "angle_from_the_leaving_atom": 82}, {"atoms": "Ti6–N9", "group": "NH₂", "length_ang": 1.933, "bond_order": 0.99, "charge": -0.94, "hydrogen_bonds_accepted": 0, "angle_from_the_leaving_atom": 144}, {"atoms": "Ti6–O13", "group": "O", "length_ang": 1.668, "bond_order": 1.85, "charge": -0.76, "hydrogen_bonds_accepted": 0, "angle_from_the_leaving_atom": 110}]}, {"point": "saddle 1", "what": "Between the two ends of its descents, Ti6–F11 forms.", "unstable_mode_per_cm": "74i", "that_mode_mostly_changes": ["Ti6–F11"], "free_energy_at_25_C_kJ_per_mol": {"ωB97M-V": -314.5, "PBE0-D3(BJ)": -293.5, "r²SCAN-D4": -315.4, "LC-ωPBE-D3(BJ)": -342.5, "ωB97M-V in C-PCM": -293.2}, "energy_without_thermal_terms_by_ωB97M-V_kJ_per_mol": -449.5, "centre": "Ti6", "centre's_charge": 1.29, "centre's_neighbours": [{"atoms": "Ti6–N5", "group": "NH₂(Ti), which leaves", "length_ang": 2.145, "bond_order": 0.47, "charge": -0.93, "hydrogen_bonds_accepted": 0}, {"atoms": "Ti6–N7", "group": "NH₃", "length_ang": 2.213, "bond_order": 0.36, "charge": -0.8, "hydrogen_bonds_accepted": 0, "angle_from_the_leaving_atom": 151}, {"atoms": "Ti6–N8", "group": "NH₃", "length_ang": 2.237, "bond_order": 0.34, "charge": -0.82, "hydrogen_bonds_accepted": 0, "angle_from_the_leaving_atom": 78}, {"atoms": "Ti6–N9", "group": "NH₂", "length_ang": 1.932, "bond_order": 0.99, "charge": -0.94, "hydrogen_bonds_accepted": 0, "angle_from_the_leaving_atom": 97}, {"atoms": "Ti6–F11", "group": "F", "length_ang": 2.927, "bond_order": 0.06, "charge": -0.79, "hydrogen_bonds_accepted": 2, "angle_from_the_leaving_atom": 94}, {"atoms": "Ti6–O13", "group": "O", "length_ang": 1.667, "bond_order": 1.86, "charge": -0.76, "hydrogen_bonds_accepted": 0, "angle_from_the_leaving_atom": 103}]}, {"point": "intermediate 1", "what": "an intermediate with the bond whole, and a new group other than water on the metal", "molecules": "Ti₂H₂₀N₇O₃F + F⁻", "free_energy_at_25_C_kJ_per_mol": {"ωB97M-V": -357.3, "PBE0-D3(BJ)": -332.4, "r²SCAN-D4": -356.9, "LC-ωPBE-D3(BJ)": -381.2, "ωB97M-V in C-PCM": -337.3}, "energy_without_thermal_terms_by_ωB97M-V_kJ_per_mol": -490.4, "centre": "Ti6", "centre's_charge": 1.33, "centre's_neighbours": [{"atoms": "Ti6–N5", "group": "NH₂(Ti), which leaves", "length_ang": 2.183, "bond_order": 0.43, "charge": -0.95, "hydrogen_bonds_accepted": 0}, {"atoms": "Ti6–N7", "group": "NH₂", "length_ang": 1.956, "bond_order": 0.92, "charge": -0.96, "hydrogen_bonds_accepted": 0, "angle_from_the_leaving_atom": 93}, {"atoms": "Ti6–N8", "group": "NH₃", "length_ang": 2.662, "bond_order": 0.14, "charge": -0.84, "hydrogen_bonds_accepted": 0, "angle_from_the_leaving_atom": 79}, {"atoms": "Ti6–N9", "group": "NH₃", "length_ang": 2.326, "bond_order": 0.29, "charge": -0.81, "hydrogen_bonds_accepted": 0, "angle_from_the_leaving_atom": 80}, {"atoms": "Ti6–F10", "group": "F", "length_ang": 1.929, "bond_order": 0.55, "charge": -0.65, "hydrogen_bonds_accepted": 0, "angle_from_the_leaving_atom": 152}, {"atoms": "Ti6–O13", "group": "O", "length_ang": 1.689, "bond_order": 1.71, "charge": -0.79, "hydrogen_bonds_accepted": 2, "angle_from_the_leaving_atom": 100}]}, {"point": "held point 1", "what": "No lower saddle was found for this part, in which Ti6–N5 breaks. In its place this is the structure relaxed with N5–Ti6 held apart, from which DFT falls to the bonded side when it's let go.", "force_left_on_that_bond_eV_per_ang": 0.11, "free_energy_at_25_C_kJ_per_mol": {"ωB97M-V": -328.1, "PBE0-D3(BJ)": -305.2, "r²SCAN-D4": -332.4, "LC-ωPBE-D3(BJ)": -347.6, "ωB97M-V in C-PCM": -302.4}, "energy_without_thermal_terms_by_ωB97M-V_kJ_per_mol": -450.1, "centre": "Ti6", "centre's_charge": 1.34, "centre's_neighbours": [{"atoms": "Ti6–N5", "group": "NH₂(Ti), which leaves", "length_ang": 3.686, "bond_order": 0, "charge": -0.94, "hydrogen_bonds_accepted": 0}, {"atoms": "Ti6–N7", "group": "NH₃", "length_ang": 2.241, "bond_order": 0.34, "charge": -0.81, "hydrogen_bonds_accepted": 0, "angle_from_the_leaving_atom": 74}, {"atoms": "Ti6–N8", "group": "NH₃", "length_ang": 2.218, "bond_order": 0.37, "charge": -0.81, "hydrogen_bonds_accepted": 0, "angle_from_the_leaving_atom": 76}, {"atoms": "Ti6–N9", "group": "NH₂", "length_ang": 1.937, "bond_order": 0.96, "charge": -0.95, "hydrogen_bonds_accepted": 0, "angle_from_the_leaving_atom": 72}, {"atoms": "Ti6–F11", "group": "F", "length_ang": 1.925, "bond_order": 0.53, "charge": -0.61, "hydrogen_bonds_accepted": 1, "angle_from_the_leaving_atom": 79}, {"atoms": "Ti6–O13", "group": "O", "length_ang": 1.664, "bond_order": 1.85, "charge": -0.77, "hydrogen_bonds_accepted": 0, "angle_from_the_leaving_atom": 175}], "other_imaginary_modes_counted_as_real_per_cm": ["12i"]}, {"point": "the products' complex", "molecules": "TiH₁₂N₄O₂ + TiH₈N₃OF₂⁻", "free_energy_at_25_C_kJ_per_mol": {"ωB97M-V": -388.6, "PBE0-D3(BJ)": -357.4, "r²SCAN-D4": -393.1, "LC-ωPBE-D3(BJ)": -406.3, "ωB97M-V in C-PCM": -336.9}, "energy_without_thermal_terms_by_ωB97M-V_kJ_per_mol": -515.9, "centre": "Ti6", "centre's_charge": 1.34, "centre's_neighbours": [{"atoms": "Ti6–N5", "group": "NH₃(Ti), which leaves", "length_ang": 6.847, "bond_order": 0, "charge": -0.79, "hydrogen_bonds_accepted": 0}, {"atoms": "Ti6–N7", "group": "NH₂", "length_ang": 1.967, "bond_order": 0.89, "charge": -0.98, "hydrogen_bonds_accepted": 0}, {"atoms": "Ti6–N8", "group": "NH₃", "length_ang": 2.27, "bond_order": 0.32, "charge": -0.79, "hydrogen_bonds_accepted": 0}, {"atoms": "Ti6–N9", "group": "NH₃", "length_ang": 2.615, "bond_order": 0.15, "charge": -0.83, "hydrogen_bonds_accepted": 0}, {"atoms": "Ti6–F10", "group": "F", "length_ang": 1.972, "bond_order": 0.45, "charge": -0.66, "hydrogen_bonds_accepted": 1}, {"atoms": "Ti6–F11", "group": "F", "length_ang": 1.954, "bond_order": 0.48, "charge": -0.62, "hydrogen_bonds_accepted": 2}, {"atoms": "Ti6–O13", "group": "O", "length_ang": 1.683, "bond_order": 1.77, "charge": -0.81, "hydrogen_bonds_accepted": 0}]}], "barrier": {"at_25_C_kJ_per_mol": {"ωB97M-V": 41.5, "PBE0-D3(BJ)": 39.1, "r²SCAN-D4": 38.5, "LC-ωPBE-D3(BJ)": 50.3, "ωB97M-V in C-PCM": 34.8}, "range_over_the_methods_kJ_per_mol": 15.5, "that_range_as_percent_of_ωB97M-V's_barrier": 37, "by_ωB97M-V_it_runs": "from intermediate 2, a side well that is reached more easily than that top, to held point 1", "its_parts_by_ωB97M-V_kJ_per_mol": {"energy_in_a_vacuum": 48.1, "the_continuum": 12.2, "zero_point_energy": -14.9, "thermal_enthalpy": 1.9, "minus_T_times_entropy": -5.7}, "the_same_rise_by_the_structures'_B3LYP-D4_kJ_per_mol": 32.0}, "rates": [{"celsius": 25, "barrier_by_ωB97M-V_kJ_per_mol": 41.5, "log10_of_the_rate_per_second_with_1_mol_per_L_of_etchant": {"ωB97M-V": 5.5, "PBE0-D3(BJ)": 5.9, "r²SCAN-D4": 6.1, "LC-ωPBE-D3(BJ)": 4.0, "ωB97M-V in C-PCM": 6.7}}, {"celsius": 80, "barrier_by_ωB97M-V_kJ_per_mol": 40.7, "log10_of_the_rate_per_second_with_1_mol_per_L_of_etchant": {"ωB97M-V": 6.9, "PBE0-D3(BJ)": 7.2, "r²SCAN-D4": 7.3, "LC-ωPBE-D3(BJ)": 5.6, "ωB97M-V in C-PCM": 7.8}}], "another_path": {"mechanism": "binding first: the metal takes a new group, beside its waters or in place of one, and the bond breaks afterwards", "points": ["the reactants' complex", "saddle 1", "intermediate 1", {"point": "saddle 2", "what": "Between the two ends of its descents, H29 moves from O14 to N7.", "unstable_mode_per_cm": "811i", "that_mode_mostly_changes": ["N7–H29", "O14–H29"], "free_energy_at_25_C_kJ_per_mol": {"ωB97M-V": -349.5, "PBE0-D3(BJ)": -330.4, "r²SCAN-D4": -359.4, "LC-ωPBE-D3(BJ)": -377.8, "ωB97M-V in C-PCM": -319.1}, "energy_without_thermal_terms_by_ωB97M-V_kJ_per_mol": -473.7, "centre": "Ti6", "centre's_charge": 1.38, "centre's_neighbours": [{"atoms": "Ti6–N5", "group": "NH₂(Ti), which leaves", "length_ang": 2.16, "bond_order": 0.46, "charge": -0.94, "hydrogen_bonds_accepted": 0}, {"atoms": "Ti6–N7", "group": "NH₂", "length_ang": 2.075, "bond_order": 0.57, "charge": -0.91, "hydrogen_bonds_accepted": 1, "angle_from_the_leaving_atom": 95}, {"atoms": "Ti6–N8", "group": "NH₃", "length_ang": 2.267, "bond_order": 0.32, "charge": -0.81, "hydrogen_bonds_accepted": 0, "angle_from_the_leaving_atom": 81}, {"atoms": "Ti6–N9", "group": "NH₃", "length_ang": 2.44, "bond_order": 0.19, "charge": -0.84, "hydrogen_bonds_accepted": 0, "angle_from_the_leaving_atom": 80}, {"atoms": "Ti6–F11", "group": "F", "length_ang": 1.916, "bond_order": 0.57, "charge": -0.64, "hydrogen_bonds_accepted": 0, "angle_from_the_leaving_atom": 159}, {"atoms": "Ti6–O13", "group": "O", "length_ang": 1.682, "bond_order": 1.79, "charge": -0.79, "hydrogen_bonds_accepted": 0, "angle_from_the_leaving_atom": 95}], "other_changing_bonds": [{"atoms": "N7–H29", "length_ang": 1.386, "bond_order": 0.35}, {"atoms": "O14–H29", "length_ang": 1.142, "bond_order": 0.5}]}, {"point": "intermediate 2", "what": "an intermediate with the bond whole, and a new group other than water on the metal", "molecules": "Ti₂H₂₀N₇O₃F + F⁻", "free_energy_at_25_C_kJ_per_mol": {"ωB97M-V": -369.6, "PBE0-D3(BJ)": -344.4, "r²SCAN-D4": -370.9, "LC-ωPBE-D3(BJ)": -397.9, "ωB97M-V in C-PCM": -330.6}, "energy_without_thermal_terms_by_ωB97M-V_kJ_per_mol": -510.4, "centre": "Ti6", "centre's_charge": 1.4, "centre's_neighbours": [{"atoms": "Ti6–N5", "group": "NH₂(Ti), which leaves", "length_ang": 2.115, "bond_order": 0.51, "charge": -0.95, "hydrogen_bonds_accepted": 0}, {"atoms": "Ti6–N7", "group": "NH₃", "length_ang": 2.208, "bond_order": 0.37, "charge": -0.81, "hydrogen_bonds_accepted": 0, "angle_from_the_leaving_atom": 85}, {"atoms": "Ti6–N8", "group": "NH₃", "length_ang": 2.408, "bond_order": 0.2, "charge": -0.85, "hydrogen_bonds_accepted": 0, "angle_from_the_leaving_atom": 77}, {"atoms": "Ti6–N9", "group": "NH₃", "length_ang": 2.197, "bond_order": 0.38, "charge": -0.8, "hydrogen_bonds_accepted": 0, "angle_from_the_leaving_atom": 92}, {"atoms": "Ti6–F11", "group": "F", "length_ang": 1.906, "bond_order": 0.59, "charge": -0.62, "hydrogen_bonds_accepted": 0, "angle_from_the_leaving_atom": 160}, {"atoms": "Ti6–O13", "group": "O", "length_ang": 1.675, "bond_order": 1.83, "charge": -0.76, "hydrogen_bonds_accepted": 0, "angle_from_the_leaving_atom": 97}]}, {"point": "saddle 3", "what": "Between the two ends of its descents, Ti6–F11 forms.", "unstable_mode_per_cm": "136i", "that_mode_mostly_changes": ["Ti6–F11"], "free_energy_at_25_C_kJ_per_mol": {"ωB97M-V": -322.9, "PBE0-D3(BJ)": -293.1, "r²SCAN-D4": -326.9, "LC-ωPBE-D3(BJ)": -346.3, "ωB97M-V in C-PCM": -277.6}, "energy_without_thermal_terms_by_ωB97M-V_kJ_per_mol": -465.4, "centre": "Ti6", "centre's_charge": 1.4, "centre's_neighbours": [{"atoms": "Ti6–N5", "group": "NH₂(Ti), which leaves", "length_ang": 2.162, "bond_order": 0.51, "charge": -0.92, "hydrogen_bonds_accepted": 0}, {"atoms": "Ti6–N7", "group": "NH₃", "length_ang": 2.215, "bond_order": 0.39, "charge": -0.78, "hydrogen_bonds_accepted": 0, "angle_from_the_leaving_atom": 75}, {"atoms": "Ti6–N8", "group": "NH₃", "length_ang": 2.315, "bond_order": 0.24, "charge": -0.84, "hydrogen_bonds_accepted": 0, "angle_from_the_leaving_atom": 96}, {"atoms": "Ti6–N9", "group": "NH₃", "length_ang": 2.258, "bond_order": 0.34, "charge": -0.78, "hydrogen_bonds_accepted": 0, "angle_from_the_leaving_atom": 153}, {"atoms": "Ti6–F10", "group": "F", "length_ang": 1.96, "bond_order": 0.5, "charge": -0.64, "hydrogen_bonds_accepted": 1, "angle_from_the_leaving_atom": 77}, {"atoms": "Ti6–F11", "group": "F", "length_ang": 2.597, "bond_order": 0.15, "charge": -0.83, "hydrogen_bonds_accepted": 0, "angle_from_the_leaving_atom": 140}, {"atoms": "Ti6–O13", "group": "O", "length_ang": 1.681, "bond_order": 1.81, "charge": -0.78, "hydrogen_bonds_accepted": 0, "angle_from_the_leaving_atom": 100}]}, {"point": "intermediate 3", "what": "an intermediate with the bond whole, and a new group other than water on the metal", "molecules": "Ti₂H₂₀N₇O₃F₂⁻", "free_energy_at_25_C_kJ_per_mol": {"ωB97M-V": -344.5, "PBE0-D3(BJ)": -310.6, "r²SCAN-D4": -349.9, "LC-ωPBE-D3(BJ)": -362.3, "ωB97M-V in C-PCM": -295.2}, "energy_without_thermal_terms_by_ωB97M-V_kJ_per_mol": -486.3, "centre": "Ti6", "centre's_charge": 1.4, "centre's_neighbours": [{"atoms": "Ti6–N5", "group": "NH₂(Ti), which leaves", "length_ang": 2.231, "bond_order": 0.45, "charge": -0.93, "hydrogen_bonds_accepted": 0}, {"atoms": "Ti6–N7", "group": "NH₃", "length_ang": 2.311, "bond_order": 0.32, "charge": -0.76, "hydrogen_bonds_accepted": 0, "angle_from_the_leaving_atom": 144}, {"atoms": "Ti6–N8", "group": "NH₃", "length_ang": 2.382, "bond_order": 0.2, "charge": -0.84, "hydrogen_bonds_accepted": 0, "angle_from_the_leaving_atom": 90}, {"atoms": "Ti6–N9", "group": "NH₃", "length_ang": 2.279, "bond_order": 0.35, "charge": -0.77, "hydrogen_bonds_accepted": 0, "angle_from_the_leaving_atom": 71}, {"atoms": "Ti6–F10", "group": "F", "length_ang": 2.017, "bond_order": 0.43, "charge": -0.67, "hydrogen_bonds_accepted": 1, "angle_from_the_leaving_atom": 73}, {"atoms": "Ti6–F11", "group": "F", "length_ang": 2.023, "bond_order": 0.44, "charge": -0.7, "hydrogen_bonds_accepted": 0, "angle_from_the_leaving_atom": 142}, {"atoms": "Ti6–O13", "group": "O", "length_ang": 1.69, "bond_order": 1.78, "charge": -0.81, "hydrogen_bonds_accepted": 0, "angle_from_the_leaving_atom": 93}]}, {"point": "saddle 4", "what": "Between the two ends of its descents, Ti6–N5 breaks.", "unstable_mode_per_cm": "106i", "that_mode_mostly_changes": ["N5–Ti6"], "free_energy_at_25_C_kJ_per_mol": {"ωB97M-V": -321.0, "PBE0-D3(BJ)": -289.4, "r²SCAN-D4": -330.3, "LC-ωPBE-D3(BJ)": -336.7, "ωB97M-V in C-PCM": -275.2}, "energy_without_thermal_terms_by_ωB97M-V_kJ_per_mol": -452.1, "centre": "Ti6", "centre's_charge": 1.42, "centre's_neighbours": [{"atoms": "Ti6–N5", "group": "NH₂(Ti), which leaves", "length_ang": 2.964, "bond_order": 0.14, "charge": -1.0, "hydrogen_bonds_accepted": 0}, {"atoms": "Ti6–N7", "group": "NH₃", "length_ang": 2.294, "bond_order": 0.34, "charge": -0.77, "hydrogen_bonds_accepted": 0, "angle_from_the_leaving_atom": 141}, {"atoms": "Ti6–N8", "group": "NH₃", "length_ang": 2.567, "bond_order": 0.17, "charge": -0.86, "hydrogen_bonds_accepted": 0, "angle_from_the_leaving_atom": 88}, {"atoms": "Ti6–N9", "group": "NH₃", "length_ang": 2.221, "bond_order": 0.38, "charge": -0.78, "hydrogen_bonds_accepted": 0, "angle_from_the_leaving_atom": 65}, {"atoms": "Ti6–F10", "group": "F", "length_ang": 1.931, "bond_order": 0.53, "charge": -0.62, "hydrogen_bonds_accepted": 1, "angle_from_the_leaving_atom": 66}, {"atoms": "Ti6–F11", "group": "F", "length_ang": 1.935, "bond_order": 0.54, "charge": -0.65, "hydrogen_bonds_accepted": 0, "angle_from_the_leaving_atom": 143}, {"atoms": "Ti6–O13", "group": "O", "length_ang": 1.668, "bond_order": 1.85, "charge": -0.75, "hydrogen_bonds_accepted": 0, "angle_from_the_leaving_atom": 85}], "other_imaginary_modes_counted_as_real_per_cm": ["29i"]}, "the products' complex"], "barrier_at_25_C_kJ_per_mol": {"ωB97M-V": 48.7, "PBE0-D3(BJ)": 55.0, "r²SCAN-D4": 44.0, "LC-ωPBE-D3(BJ)": 61.1, "ωB97M-V in C-PCM": 62.1}}, "net_reaction": {"about": "That bond's reaction with the neutral reagent, between separate molecules in the continuum with no explicit water, each at 1 mol/L but for water, which is pure. The form of [NH2][Ti]([NH2])([NH2])[NH][Ti]([NH2])([NH2])[NH2] that is used has N(Ti)(Ti) and NH₃(Ti) in place of the named form's NH(Ti)(Ti) and NH₂(Ti), since none was found that is clearly lower by ωB97M-V. Against eight measured equilibria, ωB97M-V's net reactions are 28 kJ/mol (109%) too favourable for the four in which HF replaces a borate's OH, and 6 (47%) off on average for the rest. Against the NBS tables (Wagman et al., J. Phys. Chem. Ref. Data 11, Suppl. 2, 1982), ωB97M-V in SMD hydrates a lone HF 14 kJ/mol (43%) too weakly, and a water 4 kJ/mol (16%) too strongly, which by itself makes the side with HF too high.", "smiles": "F + [NH2][Ti]([NH2])([NH2])[NH][Ti]([NH2])([NH2])[NH2] >> [NH2][Ti]([NH2])([NH2])[F] + [NH2][Ti]([NH2])([NH2])[NH2]", "free_energy_at_25_C_kJ_per_mol": {"ωB97M-V": -100.0, "PBE0-D3(BJ)": -91.4, "r²SCAN-D4": -94.9, "LC-ωPBE-D3(BJ)": -103.6, "CCSD(T)": -54.6, "ωB97M-V in C-PCM": -99.6}, "energy_without_thermal_terms_by_ωB97M-V_kJ_per_mol": -80.8}, "other_saddles_or_held_points": {"about": "These are the structures' own B3LYP-D4 energies, with no thermal terms, above the reactants' complex. None is on the paths above.", "list": [{"between": ["the products' complex", "intermediate 2"], "is_a_saddle": true, "energy_kJ_per_mol": 24.5, "changing_bonds_ang": ["N–Ti 3.36"]}, {"between": ["the reactants' complex", "intermediate 2"], "is_a_saddle": true, "energy_kJ_per_mol": 26.1, "changing_bonds_ang": ["Ti–F 3.02"]}]}, "starts_in_the_search": 11336, "doubts": ["Some of these results are doubtful; see the notes after them."], "series": ["M(NH₂)₃–NHM(NH₂)₃, in which what changes is the element M", "Ti(NH₂)₃–NHTi(NH₂)₃ with each etchant"], "structures_ang": {"the separate cluster": ["N 2.325 -2.134 0.810", "Ti 0.599 -1.329 1.126", "N 0.876 0.056 2.472", "N -0.730 -2.518 1.861", "N -0.024 -0.660 -0.457", "Ti -0.499 0.950 -0.985", "N 0.968 2.184 -0.927", "N -0.995 0.728 -3.076", "N -2.111 1.529 -0.122", "H 2.851 -2.657 1.512", "H 2.803 -2.211 -0.088", "H 1.640 0.731 2.434", "H 0.125 0.445 3.043", "H -1.644 -2.730 1.460", "H -0.568 -3.133 2.661", "H -1.318 1.605 -3.498", "H 1.939 1.999 -0.675", "H 0.845 3.192 -1.050", "H -1.740 0.040 -3.222", "H -0.193 0.414 -3.630", "H -2.703 1.005 0.523", "H -2.448 2.494 -0.171"], "the reactants' complex": ["N 1.842 1.781 1.691", "Ti -0.045 1.218 0.559", "N 1.626 1.022 -1.118", "N 0.003 3.334 -0.198", "N 0.468 -0.773 1.029", "Ti -1.008 -2.121 0.161", "N -2.148 -1.308 1.922", "N 0.418 -2.108 -1.509", "N -2.570 -2.195 -0.975", "F 2.921 -1.422 -0.460", "F -0.299 0.124 -3.095", "O -1.052 1.559 1.875", "O -0.780 -3.675 0.721", "O -1.273 0.681 -0.762", "H 2.651 1.238 1.380", "H 2.114 2.765 1.629", "H 1.137 0.836 -2.005", "H 2.238 1.827 -1.261", "H 0.274 3.392 -1.182", "H -0.934 3.739 -0.130", "H 0.626 3.965 0.313", "H -2.061 -0.285 1.971", "H -3.141 -1.542 1.892", "H 0.371 -2.987 -2.027", "H 1.400 -1.965 -1.202", "H 1.399 -1.022 0.665", "H -0.937 0.480 -1.684", "H 1.724 1.579 2.687", "H -1.781 -1.673 2.804", "H 2.226 0.201 -0.929", "H 0.182 -1.348 -2.173", "H 0.514 -0.900 2.043", "H -2.973 -1.395 -1.465", "H -3.132 -3.024 -1.168"], "saddle 1": ["N -0.810 -2.988 -0.926", "Ti -1.221 -0.775 -0.441", "N -0.054 -0.672 -2.554", "N -2.944 -1.133 -1.852", "N 0.696 -0.821 0.441", "Ti 1.403 0.732 1.741", "N 1.462 2.858 2.350", "N 1.598 1.705 -0.264", "N 0.380 0.220 3.298", "F 2.631 -0.373 -1.795", "F -1.057 2.306 1.545", "O -2.122 -1.133 0.938", "O 2.957 0.239 2.089", "O -1.338 1.082 -0.652", "H 0.166 -3.138 -1.193", "H -1.378 -3.378 -1.682", "H -0.166 -1.462 -3.193", "H 0.963 -0.566 -2.374", "H -3.608 -0.358 -1.775", "H -2.684 -1.197 -2.839", "H -3.467 -1.983 -1.629", "H 1.627 3.004 3.347", "H 2.066 3.502 1.836", "H 2.078 2.605 -0.314", "H 2.081 1.036 -0.898", "H 1.411 -0.907 -0.296", "H -1.327 1.597 0.216", "H -0.979 -3.574 -0.105", "H 0.473 3.077 2.143", "H -0.353 0.158 -3.068", "H 0.650 1.827 -0.637", "H 0.762 -1.672 1.005", "H 0.713 -0.268 4.129", "H -0.607 0.451 3.410"], "intermediate 1": ["N -1.397 3.160 -1.818", "Ti -0.502 1.102 -1.519", "N -1.526 1.451 0.626", "N 1.108 2.190 -0.356", "N 0.424 -0.609 -0.658", "Ti 1.113 -1.036 1.369", "N 3.001 -0.859 0.887", "N 1.470 -3.392 0.180", "N -1.066 -1.837 1.510", "F 1.252 -2.197 2.903", "F -3.326 -0.716 0.127", "O 0.305 1.209 -3.000", "O 0.862 0.468 2.093", "O -2.100 0.220 -1.955", "H -2.147 3.397 -1.166", "H -0.707 3.914 -1.759", "H -0.847 1.175 1.343", "H -1.875 2.379 0.870", "H 2.025 2.094 -0.797", "H 1.170 1.752 0.573", "H 0.954 3.191 -0.216", "H 3.564 -0.018 1.011", "H -2.629 -0.139 -1.183", "H 0.609 -3.924 0.037", "H 1.917 -3.310 -0.735", "H 1.269 -0.756 -1.214", "H -1.833 -1.411 0.959", "H -1.797 3.214 -2.758", "H 3.543 -1.546 0.362", "H -2.315 0.792 0.669", "H 2.079 -3.975 0.757", "H -0.189 -1.383 -0.926", "H -1.072 -2.836 1.296", "H -1.339 -1.765 2.492"], "held point 1": ["N 1.160 1.903 -0.673", "Ti 1.128 -0.590 -1.504", "N 0.828 0.573 -3.482", "N 3.299 0.092 -2.050", "N -0.742 -0.419 -1.023", "Ti -1.360 -1.309 2.500", "N -0.183 0.598 2.534", "N -2.873 0.259 2.084", "N -2.326 -2.575 1.398", "F -1.460 2.069 0.521", "F 0.407 -2.029 2.244", "O 1.125 -2.074 -2.310", "O -1.779 -1.666 4.070", "O 1.982 -0.965 0.206", "H 1.863 2.025 0.057", "H 0.238 2.081 -0.244", "H 1.542 0.377 -4.187", "H 0.800 1.587 -3.363", "H 3.931 -0.167 -1.289", "H 3.662 -0.345 -2.900", "H 3.386 1.102 -2.176", "H -0.290 1.101 3.418", "H -0.499 1.237 1.781", "H -3.104 0.793 2.925", "H -2.513 0.945 1.389", "H -1.483 -1.076 -1.261", "H 1.423 -1.369 0.895", "H 1.326 2.639 -1.362", "H 0.816 0.421 2.409", "H -0.068 0.302 -3.891", "H -3.747 -0.135 1.734", "H -1.134 0.393 -0.536", "H -2.287 -2.578 0.378", "H -3.070 -3.200 1.707"], "the products' complex": ["N 1.354 2.168 0.641", "Ti -0.719 2.994 0.576", "N -1.305 0.726 1.517", "N -0.821 1.407 -1.319", "N -2.944 2.997 0.250", "Ti 1.893 -1.845 0.031", "N 1.667 -3.536 1.011", "N 1.949 -3.000 -1.922", "N -0.672 -2.259 -0.266", "F 1.419 -0.420 -1.247", "F 1.295 -0.620 1.432", "O -0.751 3.635 2.184", "O 3.565 -1.694 0.138", "O -0.387 4.311 -0.492", "H 1.801 2.212 -0.276", "H 1.399 1.184 0.940", "H -0.476 0.122 1.539", "H -1.637 0.816 2.479", "H -0.774 1.912 -2.205", "H -1.682 0.857 -1.343", "H -0.040 0.735 -1.313", "H 0.795 -4.056 1.099", "H -3.207 2.756 -0.709", "H 1.023 -3.343 -2.187", "H 2.563 -3.815 -1.880", "H -3.331 3.926 0.432", "H -0.911 -3.150 -0.705", "H 1.940 2.709 1.279", "H 2.433 -4.121 1.345", "H -2.029 0.221 1.003", "H 2.275 -2.410 -2.691", "H -3.442 2.348 0.863", "H -1.155 -2.240 0.635", "H -1.093 -1.526 -0.839"], "saddle 2": ["N -2.076 2.864 1.262", "Ti -1.468 1.010 0.118", "N -0.599 2.657 -1.370", "N 0.870 1.802 1.081", "N -0.219 -0.314 -0.955", "Ti -0.009 -2.437 -0.613", "N -1.228 -2.481 1.066", "N 1.835 -2.079 -1.882", "N 1.564 -1.579 1.044", "F 2.674 0.377 -0.704", "F 0.854 -4.104 -0.232", "O -2.908 0.832 -0.756", "O -1.116 -2.885 -1.797", "O -1.625 -0.043 1.596", "H -1.311 3.261 1.812", "H -2.824 2.634 1.922", "H 0.368 2.447 -1.626", "H -0.600 3.611 -1.001", "H 1.013 1.451 2.030", "H 1.018 2.811 1.117", "H 1.615 1.398 0.492", "H -0.773 -2.891 1.884", "H -2.115 -2.976 0.948", "H 2.298 -1.206 -1.570", "H 2.508 -2.844 -1.803", "H -0.492 -0.235 -1.938", "H 2.132 -0.849 0.589", "H -2.434 3.614 0.666", "H -1.486 -1.158 1.392", "H -1.135 2.679 -2.239", "H 1.620 -1.973 -2.876", "H 0.735 0.067 -0.905", "H 1.119 -1.158 1.861", "H 2.195 -2.303 1.389"], "intermediate 2": ["N 1.739 1.174 -1.072", "Ti 0.681 0.918 1.213", "N 2.393 2.336 1.685", "N -0.209 3.065 0.219", "N -0.979 0.124 0.060", "Ti -1.736 -1.851 0.100", "N -2.325 -1.457 -1.991", "N 0.436 -2.123 -0.904", "N -0.552 -2.343 1.884", "F -0.108 -0.067 -2.877", "F -1.909 -3.707 -0.297", "O 1.613 -0.535 1.453", "O -3.177 -1.514 0.884", "O -0.157 1.228 2.692", "H 2.628 0.671 -1.098", "H 1.137 0.764 -1.806", "H 2.881 2.022 2.527", "H 2.081 3.292 1.869", "H 0.454 3.843 0.187", "H -0.534 2.922 -0.739", "H -1.015 3.394 0.755", "H -1.551 -0.947 -2.468", "H -3.166 -0.882 -2.064", "H 0.730 -3.068 -1.148", "H 1.117 -1.729 -0.245", "H -1.764 0.755 0.232", "H -1.034 -2.152 2.764", "H 1.942 2.136 -1.347", "H -2.509 -2.319 -2.509", "H 3.095 2.392 0.944", "H 0.461 -1.540 -1.751", "H -0.701 0.289 -0.915", "H -0.276 -3.327 1.900", "H 0.314 -1.765 1.863"], "saddle 3": ["N 1.836 0.764 -0.407", "Ti 0.150 1.506 1.191", "N 2.016 2.556 1.951", "N 0.367 3.386 -0.619", "N -1.169 0.685 -0.321", "Ti -1.261 -1.384 -0.939", "N -2.108 -1.355 1.107", "N 0.523 -2.100 0.351", "N -0.548 -3.153 -2.148", "F -0.010 -0.586 -2.219", "F -1.893 -3.713 0.022", "O 0.345 0.113 2.213", "O -2.749 -1.390 -1.722", "O -0.951 2.567 2.013", "H 1.337 0.293 -1.172", "H 2.400 1.508 -0.817", "H 1.927 2.749 2.951", "H 2.200 3.453 1.496", "H 0.598 3.055 -1.558", "H -0.545 3.843 -0.689", "H 1.041 4.122 -0.398", "H -1.441 -0.941 1.768", "H -2.236 -2.357 1.283", "H 0.645 -1.407 1.109", "H 1.418 -2.220 -0.126", "H -2.107 0.970 -0.031", "H 0.464 -3.264 -2.209", "H 2.488 0.086 -0.009", "H -3.003 -0.876 1.205", "H 2.861 1.990 1.838", "H 0.268 -2.999 0.762", "H -0.995 1.201 -1.185", "H -0.948 -3.920 -1.596", "H -0.922 -3.183 -3.097"], "intermediate 3": ["N -3.218 -0.169 1.066", "Ti -1.163 1.396 0.592", "N -2.785 2.521 -0.543", "N -1.456 0.016 -1.387", "N -0.114 -0.356 1.242", "Ti 1.782 -1.240 0.471", "N 2.673 -2.800 -0.984", "N 1.729 0.234 -1.400", "N 2.242 0.738 1.505", "F 0.282 -2.122 -0.549", "F 3.757 -0.858 0.249", "O -1.523 2.143 2.120", "O 1.952 -2.271 1.799", "O 0.152 2.308 -0.096", "H -4.135 0.246 0.885", "H -3.204 -1.064 0.571", "H -2.824 3.496 -0.238", "H -3.723 2.137 -0.410", "H -0.893 -0.829 -1.218", "H -2.414 -0.279 -1.580", "H -1.106 0.452 -2.242", "H 2.098 -3.640 -1.057", "H 3.622 -3.071 -0.724", "H 1.330 -0.145 -2.258", "H 2.666 0.570 -1.626", "H 0.003 -0.253 2.252", "H 3.231 0.951 1.374", "H -3.196 -0.389 2.063", "H 2.724 -2.391 -1.919", "H -2.615 2.537 -1.551", "H 1.160 1.049 -1.114", "H -0.748 -1.149 1.139", "H 2.041 0.759 2.505", "H 1.673 1.471 1.062"], "saddle 4": ["N -3.526 0.131 1.059", "Ti -1.287 1.326 0.759", "N -2.794 2.532 -0.507", "N -1.471 -0.095 -1.287", "N -0.461 -0.406 1.486", "Ti 2.136 -1.328 0.394", "N 3.001 -2.895 -1.041", "N 1.843 0.348 -1.528", "N 2.196 0.650 1.401", "F 0.601 -2.035 -0.541", "F 4.002 -0.853 0.209", "O -1.607 2.180 2.241", "O 2.193 -2.289 1.756", "O 0.107 2.131 0.033", "H -4.335 0.752 1.133", "H -3.757 -0.569 0.352", "H -2.347 3.337 -0.951", "H -3.564 2.899 0.057", "H -0.763 -0.827 -1.163", "H -2.363 -0.561 -1.463", "H -1.233 0.414 -2.140", "H 2.407 -3.721 -1.129", "H 3.937 -3.201 -0.771", "H 1.443 -0.044 -2.382", "H 2.691 0.851 -1.794", "H -0.469 -0.537 2.499", "H 3.116 1.082 1.297", "H -3.459 -0.367 1.949", "H 3.079 -2.483 -1.974", "H -3.217 1.981 -1.257", "H 1.174 1.039 -1.147", "H -0.743 -1.292 1.072", "H 1.990 0.581 2.397", "H 1.477 1.269 0.980"]}, "notes_on_the_results": {"doubts": ["The highest point of the climb is held point 1, and no saddle, so the barrier is only a rough one."]}, "run_times": ["search by a learned potential (OrbMol-v2) plus a model of solvation (34 atoms): 877 s on 32 vCPUs (AMD EPYC).", "convergence of saddles, with the descents to their ends, by B3LYP-D4 in C-PCM water, in PySCF, 16 runs (34 atoms): 877 to 2,468 s each on 16 vCPUs (AMD EPYC, Intel Xeon).", "relaxation of the lowest candidates by B3LYP-D4 in C-PCM water, in PySCF, 10 runs (34 atoms): 356 to 1,440 s each on 16 vCPUs (AMD EPYC, Intel Xeon).", "search by a learned potential (OrbMol-v2) plus a model of solvation, 11 runs (11 to 34 atoms): 29 to 2,645 s each on 16 vCPUs (AMD EPYC).", "vibrations by B3LYP-D4 in C-PCM water, in PySCF, 14 runs (34 atoms): 1,106 to 1,779 s each on 32 vCPUs (AMD EPYC, Intel Xeon).", "def2-TZVPD single points in PySCF, in four functionals in SMD water, and in ωB97M-V also in C-PCM and a vacuum, 18 runs (34 atoms): 1,219 to 2,024 s each on 8 vCPUs (AMD EPYC, Intel Xeon).", "relaxation of the lowest candidates by B3LYP-D4 in C-PCM water, in PySCF, 3 runs (22 atoms): 422 to 673 s each on 8 vCPUs (AMD EPYC).", "vibrations by B3LYP-D4 in C-PCM water, in PySCF, 3 runs (22 atoms): 605 to 843 s each on 16 vCPUs (AMD EPYC, Intel Xeon).", "def2-TZVPD single points in PySCF, in four functionals in SMD water, and in ωB97M-V also in C-PCM and a vacuum, 10 runs (2 to 22 atoms): 11 to 922 s each on 4 vCPUs (AMD EPYC, Intel Xeon).", "relaxation of the lowest candidates by B3LYP-D4 in C-PCM water, in PySCF, 9 runs (2 to 13 atoms): 12 to 206 s each on 4 vCPUs (AMD EPYC, Intel Xeon).", "vibrations by B3LYP-D4 in C-PCM water, in PySCF, 8 runs (2 to 13 atoms): 7 to 375 s each on 4 vCPUs (AMD EPYC, Intel Xeon).", "search by a learned potential (OrbMol-v2) plus a model of solvation (2 atoms): 11 s on 4 vCPUs (AMD EPYC)."]}